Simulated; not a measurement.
{"property": "migration barrier of a dopant or an impurity", "host": "Sc2O3", "host_structure": "bixbyite", "guest": "W", "defect": "interstitial W", "charge": 6, "unpaired_electrons": 0, "choice_of_charge": "A rough first look in r²SCAN tried the charges +6, +5, +4, +3 and +2. This one was taken as the lowest of those over part of the gap. It needn't be the stable one at a given Fermi level.", "definition": "The highest point of the lowest path that was found on which the guest can travel without end in at least one direction, counted from the defect's lowest form (a form is a relaxed local minimum), at a fixed charge and spin. As for diffusion in equilibrium, the path needn't pass through that form, though a guest that starts there has to get out of it first. The guest may take a host atom's site while that atom stays beside it (within 3.3 Å for the lowest form, unless the path has a lower one, and about 4.7 Å on the way, or 0.3 Å more in the larger cell). It leaves out the energy to form the defect, and any trapping at others.", "method": "Plane-wave PAW DFT in our DFT code, on the host's r²SCAN lattice, with the supercell fixed and all atoms free. Forms were relaxed from many starts and joined by climbing-image elastic bands, in r²SCAN at 420 eV, in 80 sites with one mean-value k-point. The search then went on from its low forms and hops in 320 sites with the Γ point. In all it took 208 relaxations and 139 bands in r²SCAN. r²SCAN's barrier is from single points on the deciding structures, at 520 eV with one mean-value k-point. HSE06's adds to each of those the change from r²SCAN to HSE06 in the 80-site cell, where both relaxed the forms and the bands. HSE06 had no search of its own. The barrier has no spin polarisation. Single points at 420 eV, with the searches' k-points, then tested the lowest form and the highest saddle against r²SCAN's triplet and, if that lay under 2.5 eV above, against a start with opposite spins. Warnings about magnetism can come from those. A charged cell has a uniform background, and no correction, which would nearly cancel in a barrier. There is no zero-point, thermal, spin–orbit or added dispersion term.", "known_errors": "Against measured barriers of interstitials, r²SCAN missed 13 in covalent semiconductors, mostly silicon, by 0.11 eV on average (at worst 0.75 too low); 5 of H, Li and He in TiO₂, SnO₂ and In₂O₃ by 0.42 eV on average (at worst 1.15 too low); and 10 loosely measured ones, most in nitrides, by 0.43 eV on average (at worst 1.15 too low). HSE06 did about as well. None was of a halogen or in HfO₂, ZrO₂ or Al₂O₃, and a measured barrier can include trapping or be along a harder direction. The search can miss a lower form or path. A second one, with other random starts and twice the effort, moved 3 of 97 barriers by over 0.1 eV. VASP, on the same structures, came within 0.02 eV of 18 r²SCAN barriers of closed-shell defects in hosts with a gap, on average, and 0.11 at worst.", "doubts": ["Some of these results are doubtful; see the notes after them."], "migration_barrier_eV": {"r2SCAN": 2.49, "HSE06": 2.39}, "r2SCAN_barrier_is_for_travel": "in all three dimensions", "directions": {"about": "These are r²SCAN's as relaxed, and those by extent count from form A. Directions and planes are in the conventional cell, and stand for their equivalents, which together may span more dimensions than one path does. All but the lowest had a lighter search, and so are upper bounds.", "r2SCAN_barriers_by_extent_of_travel_eV": {"in all three dimensions": 2.49}, "if_it_never_rests_on_a_host_site": {"r2SCAN_barrier_eV": 2.24, "from_a_form_whose_r2SCAN_energy_is_eV": 0.24, "which_is": "W between the sites. Nearest to the guest are 3 O at 1.83 to 1.84 Å and 3 O at 2.05 to 2.06 Å."}}, "path": {"about": "Structures and energies here are r²SCAN's as relaxed, before the final single points, and energies count from form A. A letter stands for all of a form's copies by symmetry, and a hop may be taken either way. Up to five of the lowest forms are listed, with those on the path. Other atoms than those named may lie well off their sites.", "forms": {"A": {"r2SCAN_energy_eV": 0.0, "is": "W on a site of Sc, with a displaced Sc atom 2.8 Å from it. Nearest to the guest are 6 O at 1.83 to 2.01 Å."}, "B": {"r2SCAN_energy_eV": 0.15, "is": "W 0.4 Å from a site of Sc, with a displaced Sc atom 2.7 Å from it. Nearest to the guest are 3 O at 1.82 Å and 3 O at 2.06 Å."}, "C": {"r2SCAN_energy_eV": 0.24, "is": "W between the sites. Nearest to the guest are 3 O at 1.83 to 1.84 Å and 3 O at 2.05 to 2.06 Å."}, "D": {"r2SCAN_energy_eV": 0.39, "is": "W between the sites. Nearest to the guest are 6 O at 1.87 to 1.99 Å."}, "E": {"r2SCAN_energy_eV": 0.4, "is": "W on a site of Sc, with a displaced Sc atom 2.8 Å from it. Nearest to the guest are 6 O at 1.83 to 2.18 Å."}, "F": {"r2SCAN_energy_eV": 0.49, "is": "W between the sites, with a displaced Sc atom 3.1 Å from it. Nearest to the guest are 5 O at 1.79 to 1.91 Å."}, "G": {"r2SCAN_energy_eV": 0.74, "is": "W between the sites, with a displaced Sc atom 3.3 Å from it. Nearest to the guest are 6 O at 1.86 to 2.00 Å."}, "H": {"r2SCAN_energy_eV": 1.97, "is": "W between the sites. Nearest to the guest are 4 O at 1.83 to 1.84 Å and 2 O at 2.12 Å."}}, "hops": [{"hop": 1, "between": ["A", "G"], "largest_moves": "W by 1.4 Å", "r2SCAN_energies_along_it_eV": [0.0, 0.69, 1.4, 1.02, 0.74]}, {"hop": 2, "between": ["H", "G"], "largest_moves": "Sc by 1.6 Å and W by 0.6 Å", "r2SCAN_energies_along_it_eV": [1.97, 2.1, 1.64, 0.92, 0.74]}, {"hop": 3, "between": ["G", "F"], "largest_moves": "W by 1.7 Å, Sc by 1.7 Å and Sc by 1.6 Å", "r2SCAN_energies_along_it_eV": [0.74, 1.13, 1.8, 2.33, 2.49, 2.1, 1.07, 0.95, 0.68, 0.49], "is_the_highest": true}, {"hop": 4, "between": ["F", "F"], "largest_moves": "O by 0.9 Å, O by 0.9 Å, W by 0.8 Å, O by 0.8 Å, O by 0.8 Å and O by 0.8 Å", "r2SCAN_energies_along_it_eV": [0.49, 0.62, 0.98, 1.22, 0.86, 0.75, 0.49]}], "a_sequence_of_hops_that_repeats": [1, 2, 2, 3, 4, 3, 1], "at_the_highest_saddle": "Nearest to the guest are 5 O at 1.83 to 1.92 Å."}, "r2SCAN_as_relaxed_by_sites_in_the_supercell_eV": {"80": 3.54, "320": 2.49, "80, for the larger cell's form and saddle": 2.92}, "structures": {"about": "The cells are the host's r²SCAN ones. The atoms are those within 4.5 Å of the guest, in Å from it, as r²SCAN relaxed them. The saddle needn't lie beside the lowest form.", "space_group": "Ia-3 (206)", "conventional_cell_ang": [[9.835, 0.0, 0.0], [0.0, 9.835, 0.0], [0.0, 0.0, 9.835]], "supercell_ang": [[-9.835, 9.835, 9.835], [9.835, -9.835, 9.835], [9.835, 9.835, -9.835]], "lowest_form": ["W 0.00 0.00 0.00", "O 1.14 -0.38 -1.37", "O 1.18 -0.96 1.14", "O -1.32 -0.98 -0.96", "O -0.98 1.54 -0.72", "O 0.71 1.53 1.07", "O -1.33 -0.28 1.48", "Sc -1.36 1.95 1.44", "Sc 2.49 -2.01 -0.28", "Sc -0.08 -2.03 -2.49", "Sc -0.10 -1.99 2.67", "Sc -2.23 0.57 -2.42", "Sc -2.65 -1.98 0.49", "Sc 2.05 0.58 2.62", "O 0.87 -3.13 -0.98", "O -1.05 -3.11 1.19", "Sc 2.82 0.63 -2.42", "O 1.21 1.63 -3.25", "O -1.03 -0.62 -3.69", "Sc -0.03 3.08 -2.40", "Sc 2.47 3.09 0.42", "O 3.83 -0.60 -0.97", "O 0.83 -0.59 3.89", "O -1.32 1.73 3.39", "O -3.40 2.05 1.24", "O 3.46 1.66 1.60", "Sc -3.11 0.39 2.76", "O 3.46 2.11 -1.07", "O 1.28 3.96 -1.05", "Sc -2.79 3.23 -0.44", "O -4.07 -0.61 1.25", "O -3.68 1.71 -1.44", "O -1.36 3.90 1.36", "O -1.49 2.08 -3.55"], "highest_saddle": ["W 0.00 0.00 0.00", "O -1.42 -1.06 0.44", "O 0.96 -0.82 -1.33", "O 1.06 1.44 0.41", "O -0.90 1.11 -1.23", "O 1.16 -0.99 1.17", "Sc 2.84 0.03 -0.19", "Sc -0.48 -2.70 -1.12", "O -1.47 -1.35 -2.23", "Sc -2.82 -0.10 -1.06", "O -1.03 1.06 2.65", "Sc 0.37 -0.40 3.00", "Sc 0.04 3.06 -0.59", "Sc -0.08 -0.07 -3.25", "O -3.54 0.85 0.53", "O 1.66 1.10 3.27", "O -1.25 3.51 0.95", "O -1.03 -3.71 0.43", "O -1.16 -1.57 3.38", "Sc 2.20 2.58 1.93", "Sc -2.22 -2.67 1.94", "O 3.54 0.85 -1.79", "O 3.69 1.40 0.93", "Sc -2.75 2.39 1.81", "O 1.02 -3.66 -1.79", "O 4.00 -1.36 0.50", "O 1.42 4.03 0.57", "Sc 2.89 -2.56 1.93", "O 1.30 3.51 -2.14", "O 1.24 1.30 -3.95", "O -3.62 1.35 -2.16"]}, "notes_on_the_results": {"doubts": ["r²SCAN's barrier changed by -1.05 eV from the smaller supercell to the larger, so it may not be converged in the cell's size.", "In r²SCAN a form with the displaced host atom further from the guest, or the host further rearranged, lies up to 1.3 eV below the lowest compact form. It isn't the zero here, so the barrier may be too low by that much, or the defect may break up before it travels."]}, "warnings_in_any_run_including_those_set_aside": {"cutoff_below_recommended": "The cutoff of 420 eV is below the recommended 500 eV.", "changed_orbitals": "An atom's p, d or f electrons moved to other orbitals or atoms between two SCF runs.", "neb_end_point": "The last end point is at least 0.560 eV higher than another geometry on the same side of the energy maximum, so the barrier from this end point is underestimated.", "lost_moment": "An atom or the cell lost its initial magnetic moment."}, "run_times": ["a first look at one charge, with several r²SCAN relaxations side by side, in our DFT code (81 atoms): 294 s on 16 vCPUs (AMD EPYC).", "a stretch of the search, which is many r²SCAN relaxations and elastic bands, in our DFT code, 4 runs (81 to 321 atoms): 3,785 to 6,184 s each on 16 vCPUs (AMD EPYC).", "r²SCAN single point, in our DFT code, 2 runs (81 atoms): 20 to 24 s each on 16 vCPUs (AMD EPYC).", "r²SCAN single point, at the higher cutoff and on the finer mesh, in our DFT code, 3 runs (321 atoms): 146 to 174 s each on 16 vCPUs (AMD EPYC).", "relaxations in r²SCAN and then in HSE06, in our DFT code, 2 runs (81 atoms): 70 to 90 s each on 16 vCPUs (AMD EPYC).", "elastic bands in r²SCAN and then in HSE06, with their ends' relaxations, in our DFT code (81 atoms): 454 s on 16 vCPUs (AMD EPYC).", "HSE06 single point, in our DFT code (81 atoms): 46 s on 16 vCPUs (AMD EPYC).", "r²SCAN single points that test a closed shell against spin-polarised states, in our DFT code, 3 runs (81 to 321 atoms): 56 to 455 s each on 16 vCPUs (AMD EPYC)."]}